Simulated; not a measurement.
{"fragment": "CH3N(C)CH2CNCH3", "formula": "C5H8N2", "face": "Ni(111)", "about": "Part of a network of reactions for the thermal atomic layer deposition of Ni on itself. The slab was cut from the crystal at rev-vdW-DF2's lattice (a = 3.497 Å), and is 6.1 Å thick, with its lowest 50% of atoms held. It's a magnet in rev-vdW-DF2, with up to 0.7 μB on an atom, and the learned potentials that proposed its structures take no spin. In rev-vdW-DF2's tests of this slab with Cl, CO and an adatom, a finer k-mesh than the energies' moved an energy of adsorption by up to 0.01 eV (0.8%), a wider cell (where the site was the same) by 0.007 eV (0.4%), and more held layers by 0.01 eV (0.6%), where the percentages are of those energies' mean size. r²SCAN+rVV10 makes the clean slab a stronger magnet than rev-vdW-DF2 does (0.81 μB an atom against 0.65), and can stand apart on it: counted from CH₄ and H₂, it puts a C atom 0.48 eV higher, against at most 0.13 on the pure metals without spin.", "method": "Plane-wave PAW DFT. rev-vdW-DF2 made the structures and vibrations, from starts that learned potentials proposed, and r²SCAN+rVV10, optB88-vdW and RPBE are single points on those structures. optB88-vdW is close kin to rev-vdW-DF2, so their agreement shows little, and RPBE has no dispersion, so it binds large fragments too weakly. A star marks what is adsorbed. Each fragment is alone in its cell on a clean face, where a film that grows is crowded and rough. Energies are electronic, with no zero-point energy unless they say so. The slab is Ni64, with its lowest 32 atoms held, in a cell of 0.85 nm² by 22.5 Å, with a dipole correction. Its k-mesh is 2×2 shifted for structures and 3×3 shifted for energies, which are extrapolated from a Gaussian smearing of 0.2 eV. Each energy had a search for lower electronic states. rev-vdW-DF2's also tested for a magnet, and the other methods have spin only where it found one. Free molecules and solids were relaxed in rev-vdW-DF2 too, in cells and meshes of their own, and each method has one cutoff for them and the slab. Atoms count as bonded within 1.22 times the sum of their covalent radii plus 0.1 Å, and hollows of different stacking aren't told apart. Wavenumbers are with the slab held still, so by the reduced mass the stretch of a bond to one of its atoms is too low, by up to about half where that atom is much the lighter.", "search": "The learned potential PET-MAD relaxed 112 starts, which were made by docking it at random sites. It then tried 96 changes to the lowest. Another learned potential relaxed 144 more starts. DFT relaxed 5 of the proposed structures.", "known_errors": ["Against 9 binding energies of H, O and small molecules on Ru, Rh and Ir, derived from measurements, the mean absolute error was 0.33 eV (29% of the mean size) in rev-vdW-DF2, 0.49 (43%) in r²SCAN+rVV10, 0.33 (29%) in optB88-vdW and 0.29 (25%) in RPBE. In rev-vdW-DF2, all of them were too strong. RPBE's error is mostly that of NH₃ and two alkanes, which it binds too weakly or not at all. In rev-vdW-DF2, 7 differences between them of over 0.2 eV (0.61 on average) were 25% off, and 100% had the right sign. So rev-vdW-DF2 missed our pass mark (0.2 eV and 25%, with differences under 50% off and 85% right in sign). Trends between faces are barely tested. No measured case had a halogen, a precursor or a large ligand, or was on Mo or a compound.", "A random 75 early fragments were searched again, about three times as hard and from another seed. In rev-vdW-DF2 that found a state over 0.1 eV lower (3% of a mean formation energy) in 6 of them, by at most 0.8 eV. The larger ones among them had had about 50 to 65 starts on PET-MAD, where later ones have 112."], "first_starts_that_became_something_else_on_PET-MAD": {"CH3NCCH2* + CH3NC*": 1, "cyclo[CCH2N(CH3)CN(CH3)]*": 1}, "formation_energy_eV": {"reaction": "5 CH4(g) + 2 NH3(g) → CH3N(C)CH2CNCH3* + 9 H2(g)", "rev-vdW-DF2": 4.95, "r²SCAN+rVV10": 5.78, "optB88-vdW": 4.95, "RPBE": 7.61, "range": "2.66 eV, 46% of their mean size (0.83 eV without RPBE)", "signs": "agree"}, "in_rev-vdW-DF2": {"bonded": "C to 3 Ni; C to 2 Ni; N to 2 Ni", "bonds_to_the_slab_Å": {"C1–Ni(s)": [1.84, 1.85, 1.9], "C10–Ni(s)": [1.87, 2.07], "N11–Ni(s)": [1.95, 2.0]}, "own_bonds_Å": {"C1–N2": 1.34, "N2–C3": 1.46, "N2–C7": 1.46, "C7–C10": 1.52, "C10–N11": 1.35, "N11–C12": 1.47}, "bader_charge_e": -0.64, "bader_charges_e": {"C1": 0.1, "N2": -1.1, "C3": 0.34, "C7": 0.34, "C10": 0.23, "N11": -1.07, "C12": 0.32}, "work_function_eV": {"clean": 5.33, "with_it": 3.52}, "d_band_centre_of_the_bonded_atoms_when_clean_eV": -1.46, "moment_of_the_cell_μB": {"clean": 41.45, "with_it": 38.66}, "largest_move_of_a_slab_atom_Å": 0.16, "wavenumbers_cm-1": "51 102 112 129 141 167 216 239 249 273 329 376 390 412 478 615 661 881 908 928 1024 1063 1076 1086 1114 1160 1204 1243 1302 1365 1385 1389 1419 1420 1427 1430 1478 2858 2901 2907 2914 2966 2972 3012 3043", "poses_and_their_eV_above_it_on_the_structures_mesh": [["C to 3 Ni; C to 2 Ni; N to 2 Ni", 0.0], ["C to 3 Ni; C to 2 Ni; N to 2 Ni", 0.1], ["C to 3 Ni; C to 2 Ni; N to 2 Ni", 0.12]], "structure_Å": "C1 0.00 0.00 1.23; N2 -0.03 0.49 2.48; C3 0.57 -0.21 3.61; H4 1.27 0.46 4.14; H5 1.12 -1.07 3.21; H6 -0.20 -0.56 4.31; C7 -0.75 1.73 2.76; H8 -1.75 1.48 3.19; H9 -0.19 2.29 3.53; C10 -0.95 2.61 1.54; N11 -1.65 3.77 1.64; C12 -2.29 4.21 2.88; H13 -2.90 3.40 3.32; H14 -1.52 4.53 3.60; H15 -2.94 5.06 2.65; Ni(s) 1.35 0.60 0.04; Ni(s) 0.06 -1.51 0.16; Ni(s) -1.20 0.63 -0.01; Ni(s) 0.14 2.75 0.02; Ni(s) -2.45 2.75 0.12; Ni(s) -1.16 4.90 0.13"}, "run_times": ["a search for a fragment's poses with the learned potential PET-MAD (79 atoms): 803 s on 16 vCPUs (Intel Xeon).", "relaxations with a learned potential, and not DFT (79 atoms): 34 s on one shared H100.", "rev-vdW-DF2 relaxation of a slab, 6 runs (64 to 79 atoms): 78 to 836 s each on 16 vCPUs (AMD EPYC, Intel Xeon).", "rev-vdW-DF2 single point on a slab, with a search for lower electronic states, 3 runs (64 to 79 atoms): 145 to 325 s each on 16 vCPUs (AMD EPYC, Intel Xeon).", "r²SCAN+rVV10 single point on a slab, with a search for lower electronic states, 2 runs (64 to 79 atoms): 550 to 618 s each on 16 vCPUs (AMD EPYC, Intel Xeon).", "optB88-vdW single point on a slab, with a search for lower electronic states, 2 runs (64 to 79 atoms): 158 to 206 s each on 16 vCPUs (AMD EPYC).", "RPBE single point on a slab, with a search for lower electronic states, 2 runs (64 to 79 atoms): 240 to 316 s each on 16 vCPUs (Intel Xeon).", "rev-vdW-DF2 force constants of an adsorbate by finite differences in the DFT code, 3 runs (79 atoms): 543 to 1,008 s each on 16 vCPUs (AMD EPYC, Intel Xeon)."]}